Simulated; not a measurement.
{"formula": "Ta2AlC", "space_group": "P6_3/mmc", "property": "the elastic constants, and the bulk, shear and Young's moduli", "method": {"name": "small strains, starting from the crystal as relaxed in r²SCAN+D4", "program": "our DFT code", "run_in": "r²SCAN+D4", "as_run": ["Our DFT code strained the relaxed crystal, in r²SCAN+D4."], "in_general": "The cell is strained slightly along each independent direction, its atoms are relaxed, and the elastic constants are read from the stresses, in the ground state's own method and magnetic order. The moduli are Hill's means for a dense polycrystal at 0 K. They say how a perfect crystal gives at first, and nothing of when it yields or breaks. Our DFT code, VASP or ABINIT gives the forces and stresses, and our own scripts fit the constants to them. Outside our DFT code they also relax the atoms, and they correct VASP's stress for its cutoff."}, "notes": ["Our DFT code strained the relaxed crystal, in r²SCAN+D4."], "values": {"bulk_modulus_in_GPa": 211, "shear_modulus_in_GPa": 131, "Young's_modulus_in_GPa": 325}, "structure": {"cell": {"a": 3.07, "c": 13.907}, "sites": [["Ta", "4f", "1/3", "2/3", 0.5906], ["Al", "2c", "1/3", "2/3", 0.25], ["C", "2a", 0, 0, 0]], "relaxed_in": "r²SCAN+D4", "starting_structure": "a calculated one from the Materials Project"}, "notes_on_the_results": {"notes": ["Elastic constants in GPa (atoms relaxed under strains of about 2%, x along a and y in the plane of a and b): C₁₁ = 363, C₁₂ = 136, C₁₃ = 136, C₃₃ = 355, C₄₄ = 164.", "A polycrystal, by Hill's mean: bulk modulus 211 GPa, shear modulus 131 GPa, Young's modulus 325 GPa, Poisson's ratio 0.24.", "A scan of these strained cells with the program dftd4 found no sharp step in D4."]}, "run_times": {"this_calculation": ["Our DFT code, r²SCAN+D4 relaxation in a fixed cell for the elastic constants, 5 runs (8 atoms, 2,420 k-points): from 8 s (3 steps) to 78 s (4 steps) on 16 vCPUs, summing to 3.0 min.", "dftd4, D4 dispersion coefficients under strain (8 atoms): 1 s on 4 vCPUs (Intel Xeon).", "Together these used 48 vCPU-minutes."]}}